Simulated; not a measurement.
{"formula": "La3Ge5", "space_group": "Fdd2", "property": "Bader charges", "method": {"name": "r²SCAN, with Bader's analysis of the density", "program": "our DFT code", "known_error": "In our tests on over 100 crystals, our DFT code's and VASP's mean charges of an element differed by 0.01 e in the median, and by about 0.3 e at most, in perchlorates, where our DFT code's match a calculation with all the electrons."}, "notes": ["A Bader charge is not an oxidation state: in a salt it's usually smaller, and in an alloy it also counts how the atoms share the space.", "Our own script averages the atoms' charges, and gives any maximum of the density on a bond between two like atoms of a non-metal or metalloid to those atoms.", "Electrons between the atoms, as in an electride, count as an atom's unless the density has a maximum there."], "values": {"mean_charges_e": {"La": 1.45, "Ge": -0.87}, "mean_basin_volumes_Å3": {"La": 23.6, "Ge": 26.0}}, "structure": {"cell": {"a": 6.11, "b": 18.27, "c": 14.384}, "sites": [["La", "8a", 0, 0, 0], ["La", "16b", 0.0048, 0.168, 0.4949], ["Ge", "8a", 0, 0, 0.5672], ["Ge", "16b", 0.0212, 0.1619, 0.9145], ["Ge", "16b", 0.0215, 0.3257, 0.5867]], "relaxed_in": "r²SCAN", "starting_structure": "a calculated one from the Materials Project"}, "ground_state": {"method": "r²SCAN", "program": "our DFT code", "energy_above_hull_meV_per_atom": 0, "magnetic_order": "none"}, "run_times": {"this_property": ["Our DFT code, r²SCAN single point with Bader charges (16 atoms, 256 k-points): 38 s on 16 vCPUs (AMD EPYC)."]}}